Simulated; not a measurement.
{"formula": "HgCd2", "space_group": "I4/mmm", "property": "Bader charges", "method": {"name": "r²SCAN, with Bader's analysis of the density", "program": "our DFT code", "known_error": "In our tests on over 100 crystals, our DFT code's and VASP's mean charges of an element differed by 0.01 e in the median, and by about 0.3 e at most, in perchlorates, where our DFT code's match a calculation with all the electrons."}, "notes": ["A Bader charge is not an oxidation state: in a salt it's usually smaller, and in an alloy it also counts how the atoms share the space.", "Our own script averages the atoms' charges, and gives any maximum of the density on a bond between two like atoms of a non-metal or metalloid to those atoms.", "Electrons between the atoms, as in an electride, count as an atom's unless the density has a maximum there.", "The values leave out spin–orbit coupling."], "values": {"mean_charges_e": {"Hg": -0.43, "Cd": 0.21}, "mean_basin_volumes_Å3": {"Hg": 25.9, "Cd": 21.3}}, "structure": {"cell": {"a": 3.984, "c": 8.624}, "sites": [["Hg", "2a", 0, 0, 0], ["Cd", "4e", 0, 0, 0.3338]], "relaxed_in": "r²SCAN", "starting_structure": "a calculated one from the Materials Project"}, "ground_state": {"method": "r²SCAN", "program": "our DFT code", "energy_above_hull_meV_per_atom": 0, "magnetic_order": "none"}, "run_times": {"this_property": ["Our DFT code, r²SCAN single point with Bader charges (3 atoms, 3,200 k-points): 13 s on 4 vCPUs (AMD EPYC)."]}}